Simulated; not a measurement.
{"formula": "Pb2ZnCl6", "space_group": "C2/c", "property": "orbital make-up of the electronic states", "method": {"name": "r²SCAN+rVV10, with Löwdin's projections of the states", "program": "our DFT code", "known_error": "In our tests on 61 crystals, our DFT code and VASP agreed within 0.05 eV on a centre and 1 point on a share nine times in ten, but another choice of orbitals often changes a share by 10 to 60% of itself, and typically moves a centre by 0.1 eV, or by 0.3 for an early metal's d and 0.7 for a metal's p."}, "notes": ["Our DFT code projects the states on free atoms' orbitals, made orthogonal by Löwdin's method, and our own script averages over energy, so counts and shares are approximate.", "A shell's centre is the mean energy of the middle 80% of its filled states, over all its element's atoms, and its marks are the means around their 10% and 90% points. Its count includes its share of the bonds, so a formally empty shell has one too.", "In our tests against measurement (in arXiv:1505.05245 and arXiv:2007.11150), r²SCAN put the d states of Zn and Cd 1.6 to 3.2 eV too high.", "Energies are from the valence-band top, and states are counted down to −17 eV. A shell may have gaps between its marks, so its centre is a mean and needn't be a level. Weight in a distant band can pull a mark far out, and the centre too.", "The shares of the highest filled and the lowest empty state are means over any states that are degenerate with them. Those within 0.3 eV can differ, since a flatter band nearby can outweigh that state.", "The rest of the states lies in shells that aren't named, such as most elements' outer s, or in no orbital, as between the atoms. Most metals' empty p shells aren't projected on, so their neighbours' counts and shares take in part of that weight.", "These states are calculated without spin–orbit coupling, which would split Pb 6p.", "The remaining notes are on the crystal's structure and ground state.", "Without spin–orbit coupling, the gap in r²SCAN+rVV10 of a halide of Tl or Pb is typically about 10% too narrow.", "With spin–orbit coupling a gap in r²SCAN+rVV10 is usually too narrow, so it needn't be nearer the real one than the gap without."], "caution": "The crystal's structure or ground state is in some doubt; see the notes after the results.", "structure": {"cell": {"a": 11.671, "b": 14.425, "c": 5.805, "beta": 101.75}, "sites": [["Pb", "8f", 0.1664, 0.1057, 0.0502], ["Zn", "4e", 0, 0.6204, 0.25], ["Cl", "8f", 0.1371, 0.44, 0.5755], ["Cl", "8f", 0.0945, 0.0996, 0.5306], ["Cl", "8f", 0.1177, 0.2981, 0.0552]], "relaxed_in": "r²SCAN+rVV10", "starting_structure": "a calculated one from the Alexandria database"}, "values": {"filled_shells": {"Pb 6s": {"electrons_per_atom": 2.0, "centre_eV": -5.94, "lower_mark_eV": -7.4, "upper_mark_eV": -0.6}, "Pb 6p": {"electrons_per_atom": 1.2, "centre_eV": null, "lower_mark_eV": null, "upper_mark_eV": -1.5}, "Zn 3d": {"electrons_per_atom": 10.0, "centre_eV": -5.22, "lower_mark_eV": -5.4, "upper_mark_eV": -4.0}, "Cl 3p": {"electrons_per_atom": 5.5, "centre_eV": -1.72, "lower_mark_eV": -3.8, "upper_mark_eV": -0.5}}, "shares_within_0.3_eV_of_the_valence_band_top_percent": {"Cl 3p": 84, "Pb 6s": 13, "Zn 3d": 1, "Pb 6p": 1, "the rest": 1}, "shares_within_0.3_eV_of_the_conduction_band_bottom_percent": {"Pb 6p": 76, "Cl 3p": 9, "the rest": 15}, "shares_of_the_highest_filled_state_percent": {"Cl 3p": 88, "Pb 6s": 10, "Zn 3d": 1, "the rest": 1}, "shares_of_the_lowest_empty_state_percent": {"Pb 6p": 75, "Cl 3p": 7, "the rest": 17}}, "ground_state": {"method": "r²SCAN+rVV10", "program": "our DFT code", "energy_above_hull_meV_per_atom": 49, "magnetic_order": "none"}, "notes_on_the_results": {"notes": ["Part of Pb 6p lies far down, among the s bands, which pull its lower mark down to −14.2 eV, and can pull its centre too, which comes out at −4.46 eV, so neither is given as a value.", "The remaining notes are on the crystal's structure and ground state.", "The crystal's relaxation moved far from the starting structure."]}, "run_times": {"this_property": ["Our DFT code, r²SCAN+rVV10 single point with density of states (18 atoms, 45 k-points, 490-point k-mesh for the density of states): 1.9 min on 16 vCPUs (Intel Xeon)."]}}